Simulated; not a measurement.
{"formula": "Ga2SbS4", "space_group": "I4/m", "property": "magnetic ground state among collinear orders", "method": {"name": "r²SCAN+rVV10", "program": "dft", "known_error": "On insulators without a U in our tests, it told rightly whether a magnet has a net moment or is an antiferromagnet in 124 of 135, missed measured ordered moments by 0.4 μB on average, and gave an order to 9 of 22 that really have none. Its competing phases and elements may have used any of our builds. Put on one zero, their energies agreed within 0.13 meV per atom in nine of ten, but about one magnetic run in fifty ended in another state."}, "notes": ["The moments are spins alone, and a site's is that within a sphere whose radius is about 0.4 of its atom's shortest bond.", "The values with spin–orbit coupling rest on a further run, with no atom moved and the spins started along c. All the others leave it out.", "Another structure of this formula, one built by analogy with a form of BiGa₂S₄, in space group P4/nnc, lies 103 meV per atom below the crystal.", "Where the moments lie on non-metals, the gap in r²SCAN+rVV10 can be far narrower than a hybrid functional's."], "caution": "Some of these results are doubtful; see the notes after them.", "structure": {"cell": {"a": 7.343, "c": 6.064}, "sites": [["Ga", "4d", 0, 0.5, 0.25], ["Sb", "2a", 0, 0, 0], ["S", "8h", 0.1689, 0.3378, 0]], "relaxed_in": "r²SCAN+rVV10", "starting_structure": "a calculated one from the Alexandria database"}, "values": {"magnetic_order": "antiferromagnetic", "kind_of_order_is_decided_in_this_method": true, "net_moment_μB_per_formula_unit": 0.0, "site_moments_μB": {"Sb": [0.35, -0.35]}, "with_spin_orbit": {"sizes_of_spin_moments_μB": {"Sb": 0.35}}, "without_it_on_the_same_k_points": {"sizes_of_spin_moments_μB": {"Sb": 0.35}}, "list_of_orders": [{"order": "the ground state's order (spins opposed in half of the Sb–Sb pairs at 6.01 Å, all at 6.06 Å and none at 7.34 Å)", "energy_meV_per_magnetic_atom": -6.9}, {"order": "spins opposed in half of the Sb–Sb pairs at 6.01 Å, none at 6.06 Å and all at 7.34 Å", "energy_meV_per_magnetic_atom": -5.2}, {"order": "spins opposed in half of the Sb–Sb pairs at 6.01 Å, all at 6.06 Å and half at 7.34 Å", "energy_meV_per_magnetic_atom": -3.0}, {"order": "parallel spins", "energy_meV_per_magnetic_atom": 0}, {"order": "spins opposed in all of the Sb–Sb pairs at 6.01 Å, none at 6.06 Å and none at 7.34 Å", "energy_meV_per_magnetic_atom": 2.4}]}, "ground_state": {"method": "r²SCAN+rVV10", "program": "dft", "energy_above_hull_meV_per_atom": 103}, "notes_on_the_results": {"notes": ["By their coarse meshes of k-points, the list's energies can be several meV off.", "Spins are opposed in half of the Sb–Sb pairs at 6.01 Å and in all at 6.06 Å. The spins form (001) layers 3.0 Å apart, two up and two down. With its spins parallel, the net moment is 1.00 μB per formula unit, which counts the spin outside the spheres too.", "This is the lowest state found from seven collinear starts. The list's distances and energies, per Sb, are from rougher runs with fewer k-points, on the structure relaxed from parallel spins. With the full k-points, and relaxed only where that promised a gain, this state lies 7.0 meV per Sb below parallel spins. Relaxing this order promised next to no gain, so its structure is the one to which the parallel start relaxed. The list leaves out further states, from +0.1 up."]}}